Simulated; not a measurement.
{"formula": "Pd2CuAl", "space_group": "P4/mmm", "property": "relaxed structure and formation energy", "method": {"name": "r²SCAN", "program": "dft", "known_error": "On alloys and other crystals with few anions or none in our tests, it missed measured formation enthalpies by 0.05 eV per atom and volumes by 1.5% on average. Its competing phases and elements may have used any of our builds. Put on one zero, their energies agreed within 0.13 meV per atom in nine of ten, but about one magnetic run in fifty ended in another state."}, "notes": ["The hull is built from a list of measured and predicted phases of these elements, in the same method. Most of those were relaxed by a learned potential and then loosely by DFT, which in a few left the potential's cell as it was.", "In our tests the cohesive energies of 22 transition metals missed by 0.4 eV per atom on average, and a compound carries its elements' errors in proportion.", "The states at the Fermi level are averaged over about 0.1 eV.", "The formation energy is relative to fcc Pd (ferromagnetic in r²SCAN, unlike the real metal; the moments lower that metal by about 10 meV per Pd atom), fcc Cu and fcc Al.", "The relaxed crystal is itself among the listed phases, one from the Materials Project."], "values": {"formation_energy_eV_per_atom": -0.612, "energy_above_hull_meV_per_atom": 28, "cohesive_energy_eV_per_atom": 4.53, "band_gap_eV": 0.0, "states_at_fermi_level_per_eV_per_atom": 0.29, "unenhanced_sommerfeld_coefficient_mJ_per_K2_per_mol_of_atoms": 0.67, "density_g_per_cm3": 9.27, "volume_Å3_per_atom": 13.59, "magnetic_order": "none", "dimensions_of_bonding": 3, "is_polar": false, "nearest_neighbours_Å": {"Pd–Al": 2.6, "Pd–Cu": 2.62}, "neighbours": {"Pd": "4 Al at 2.60 Å, 4 Cu at 2.62 Å and 6 Pd (1 at 2.84, 1 at 2.91 and 4 at 3.08 Å)", "Cu": "8 Pd at 2.62 Å, 2 Al at 2.87 Å and 4 Cu at 3.08 Å", "Al": "8 Pd at 2.60 Å and 2 Cu at 2.87 Å"}, "shortest_distances_of_other_pairs_Å": {"Al–Al": 3.08}, "lowest_mixture_of_other_formulas": [{"formula": "Pd2Al", "space_group": "Pnma", "share_of_atoms": 0.75, "formation_energy_eV_per_atom": -0.828, "structure_is_from": "the Materials Project"}, {"formula": "Cu", "share_of_atoms": 0.25}], "energy_above_that_mixture_meV_per_atom": 9}, "structure": {"cell": {"a": 3.076, "c": 5.744}, "sites": [["Pd", "2g", 0, 0, 0.2531], ["Cu", "1c", 0.5, 0.5, 0], ["Al", "1d", 0.5, 0.5, 0.5]], "relaxed_in": "r²SCAN", "before_relaxation": {"source": "a calculated one from the Open Quantum Materials Database", "space_group": "P4/mmm", "cell": {"a": 2.987, "c": 6.279}, "sites": [["Pd", "2g", 0, 0, 0.2579], ["Cu", "1c", 0.5, 0.5, 0], ["Al", "1d", 0.5, 0.5, 0.5]]}}, "notes_on_the_results": {"notes": ["DFT reaches this structure both by itself and after a learned potential has taken the relaxation's first steps. No distortion of lower symmetry was looked for, except any that an order of spins or orbitals brings, so the crystal may be unstable against one.", "The crystal lies 28 meV per atom above another structure of this formula, one from OQMD in space group I4/mmm. That structure has a formation energy of −0.640 eV per atom and 13.6 Å³ per atom, and is listed with 4 atoms in its primitive cell. On its own mesh of k-points, that structure's gap is zero in r²SCAN.", "No lower state came from starting with parallel spins."]}, "run_times": {"relaxation_and_ground_state": ["The learned potential PET-MAD, first guess at the structure, which DFT may not use (4 atoms): 13 s on 4 vCPUs (Intel Xeon).", "r²SCAN single point, 5 runs (4 atoms): from 7 s (192 k-points, spin-polarised) to 12 s (576 k-points, spin-polarised, light settings) on 4 vCPUs (Intel Xeon), summing to 43 s.", "r²SCAN relaxation, 3 runs (4 atoms): from 6 s (294 k-points, 2 steps) to 17 s (648 k-points, 7 steps) on 4 vCPUs (Intel Xeon), summing to 37 s.", "r²SCAN relaxation (4 atoms, 3,600 k-points, 7 steps): 12 s on 16 vCPUs (Intel Xeon).", "r²SCAN single point with band energies (4 atoms, 810 k-points, bands at 342 k-points): 15 s on 4 vCPUs (Intel Xeon).", "Together these used 10 vCPU-minutes."]}}